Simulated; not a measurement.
{"formula": "SrEuCu2S2F2", "space_group": "P4mm", "property": "orbital make-up of the electronic states", "method": {"name": "r²SCAN, with Löwdin's projections of the states", "program": "our DFT code", "known_error": "In our tests on 61 crystals, our DFT code and VASP agreed within 0.05 eV on a centre and 1 point on a share nine times in ten, but another choice of orbitals often changes a share by 10 to 60% of itself, and typically moves a centre by 0.1 eV, or by 0.3 for an early metal's d and 0.7 for a metal's p."}, "notes": ["Our DFT code projects the states on free atoms' orbitals, made orthogonal by Löwdin's method, and our own script averages over energy, so counts and shares are approximate.", "A shell's centre is the mean energy of the middle 80% of its filled states, over all its element's atoms, and its marks are the means around their 10% and 90% points. Its count includes its share of the bonds, so a formally empty shell has one too.", "What a shell has below the lowest energy that is counted, as in the 2s bands of N, O and F, is left out, so its count can be short.", "Energies are from the valence-band top, and states are counted down to −12 eV. A shell may have gaps between its marks, so its centre is a mean and needn't be a level. Weight in a distant band can pull a mark far out, and the centre too.", "The shares of the highest filled and the lowest empty state are means over any states that are degenerate with them. Those within 0.3 eV can differ, since a flatter band nearby can outweigh that state.", "The empty d shell of Sr is projected on for the shares, and not for the counts.", "The d shells of Sr and Eu are wide enough to take in part of the neighbours' states, so their weight in the filled states can be too high.", "These states are calculated without spin–orbit coupling, which would split Eu 4f.", "The remaining notes are on the crystal's structure and ground state.", "r²SCAN can make the volume of a compound of divalent Eu 5% too small.", "r²SCAN puts europium's filled 4f states too high, so the real gap may be much wider than r²SCAN's.", "r²SCAN can choose the wrong magnetic order, or give one to a crystal that really has none."], "caution": "Some of these results are doubtful; see the notes after them.", "values": {"filled_shells": {"Eu 5d": {"electrons_per_atom": 0.9, "centre_eV": -5.95, "lower_mark_eV": -8.1, "upper_mark_eV": -2.0}, "Eu 4f": {"electrons_per_atom": 6.9, "centre_eV": -0.13, "lower_mark_eV": -0.2, "upper_mark_eV": 0.0}, "Cu 3d": {"electrons_per_atom": 9.8, "centre_eV": -3.55, "lower_mark_eV": -5.4, "upper_mark_eV": -2.3}, "S 3p": {"electrons_per_atom": 5.0, "centre_eV": -5.33, "lower_mark_eV": -7.2, "upper_mark_eV": -2.2}, "F 2p": {"electrons_per_atom": 5.6, "centre_eV": -7.46, "lower_mark_eV": -8.1, "upper_mark_eV": -6.7}}, "shares_within_0.3_eV_of_the_valence_band_top_percent": {"Eu 4f": 98, "Eu 5d": 1}, "shares_within_0.3_eV_of_the_conduction_band_bottom_percent": {"S 3p": 12, "Eu 5d": 2, "Sr 4d": 1, "F 2p": 1, "Eu 4f": 1, "the rest": 83}, "shares_of_the_highest_filled_state_percent": {"Eu 4f": 99, "F 2p": 1}, "shares_of_the_lowest_empty_state_percent": {"S 3p": 10, "Eu 5d": 1, "the rest": 89}, "other_spins_edge_below_the_valence_band_top_eV": 1.55, "other_spins_edge_above_the_conduction_band_bottom_eV": 0.19, "top_and_bottom_have_opposite_spins": false}, "structure": {"cell": {"a": 3.916, "c": 8.632}, "sites": [["Sr", "1a", 0, 0, 0], ["Eu", "1b", 0.5, 0.5, 0.3441], ["Cu", "2c", 0.5, 0, 0.6655], ["S", "1a", 0, 0, 0.5039], ["S", "1b", 0.5, 0.5, 0.8285], ["F", "2c", 0.5, 0, 0.1704]], "relaxed_in": "r²SCAN", "starting_structure": "a calculated one from the Open Quantum Materials Database"}, "ground_state": {"method": "r²SCAN", "program": "our DFT code", "energy_above_hull_meV_per_atom": 38, "magnetic_order": "ferromagnetic", "kind_of_order_is_decided_in_this_method": false}, "notes_on_the_results": {"notes": ["The rest of the states lies in shells that aren't named, such as most elements' outer s, or in no orbital, as between the atoms. At the conduction-band bottom it is so large that the named shells are a poor description. Most metals' empty p shells aren't projected on, so their neighbours' counts and shares take in part of that weight.", "The remaining notes are on the crystal's structure and ground state.", "The magnetic order is undecided, since the lowest states are too close to rank with confidence.", "The gap depends on the order: in r²SCAN and on the same k-points, another state, with opposed spins and no net moment, has a gap that is 0.08 eV wider."]}, "run_times": {"this_property": ["Our DFT code, r²SCAN single point with density of states, 2 runs (8 atoms, 256 k-points, 1,372-point k-mesh for the density of states, spin-polarised): 35 s each on 16 vCPUs (AMD EPYC).", "Of these, the runs added for the analysis of the shells (methods run: r²SCAN) used 9.3 vCPU-minutes.", "Of these, the runs added for the analysis of the band edges (methods run: r²SCAN) used 9.3 vCPU-minutes.", "A calculation may also rest on runs that weren't added for it."]}}